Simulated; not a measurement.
{"series": "The ions of Zn(NMe3)X2, in the gas", "what_changes": "the ligand X", "about": "These values are gathered from the members' own records, and the series may have further members that aren't given here. A pair of members is compared in the methods that have both. The methods disagree on it if two put it in opposite orders, each by more than any stated margin, and it's otherwise too close to tell if one is within that margin. Signs are counted likewise. A percentage is null where the mean size is within the margin. Agreement between methods doesn't show that they're right.", "quantities": [{"quantity": "the vertical ionisation energy, in eV", "methods_and_checks": ["Single points in PySCF, in a triple-zeta basis with diffuse functions (quadruple zeta for CCSD(T)), on ωB97X-D3(BJ) structures, with a shared spin–orbit shift and, unless the value is vertical, zero-point energy. A member may never have been made. The check that follows covers only the members that are marked as within it. On 58 measured vertical ionisation energies of main-group molecules (all closed-shell, and mostly halides, hydrides and organics), ωB97M-V is off by a mean of 0.14 eV (1.3%), which passes the limit of 3% that was set beforehand, as do its trends."], "members": [{"member": "ZnMe2(NMe3) (X = Me)", "ωB97M-V": 8.57, "PBE0-D3(BJ)": 8.28, "r²SCAN-D4": 8.14, "B2GP-PLYP-D3(BJ)": 8.42}, {"member": "ZnEt2(NMe3) (X = Et)", "ωB97M-V": 7.88, "PBE0-D3(BJ)": 7.56, "r²SCAN-D4": 7.43, "B2GP-PLYP-D3(BJ)": 7.74}, {"member": "ZnCl2(NMe3) (X = Cl)", "ωB97M-V": 10.19, "PBE0-D3(BJ)": 9.74, "r²SCAN-D4": 9.41, "B2GP-PLYP-D3(BJ)": 10.13}], "agreement": {"margin": 0.05, "all methods": {"on_each_member's_sign": {"agree": 3, "disagree": 0}, "on_each_pair's_order": {"agree": 3, "disagree": 0}}, "PBE0-D3(BJ) against ωB97M-V": {"on_each_member's_sign": {"agree": 3, "disagree": 0}, "on_each_pair's_order": {"agree": 3, "disagree": 0}, "mean_difference": -0.353, "mean_absolute_difference_as_percent_of_the_mean_size": 4.0, "mean_absolute_difference_in_changes_between_members_as_percent_of_their_mean_size": 6.9}, "r²SCAN-D4 against ωB97M-V": {"on_each_member's_sign": {"agree": 3, "disagree": 0}, "on_each_pair's_order": {"agree": 3, "disagree": 0}, "mean_difference": -0.553, "mean_absolute_difference_as_percent_of_the_mean_size": 6.2, "mean_absolute_difference_in_changes_between_members_as_percent_of_their_mean_size": 15.2}, "B2GP-PLYP-D3(BJ) against ωB97M-V": {"on_each_member's_sign": {"agree": 3, "disagree": 0}, "on_each_pair's_order": {"agree": 3, "disagree": 0}, "mean_difference": -0.117, "mean_absolute_difference_as_percent_of_the_mean_size": 1.3, "mean_absolute_difference_in_changes_between_members_as_percent_of_their_mean_size": 3.9}}}, {"quantity": "the adiabatic ionisation energy, in eV", "methods_and_checks": ["Single points in PySCF, in a triple-zeta basis with diffuse functions (quadruple zeta for CCSD(T)), on ωB97X-D3(BJ) structures, with a shared spin–orbit shift and, unless the value is vertical, zero-point energy. A member may never have been made. Each ion has the lowest form that any start reached. Other isomers weren't searched for, and may lie lower. The check that follows covers only the members that are marked as within it. On 34 measured adiabatic ionisation energies of main-group molecules (mostly small hydrides, halides and alkyls, and none of Ga, In, Sn or Zn), ωB97M-V is off by a mean of 0.16 eV (1.6%), which passes the limit of 3% that was set beforehand, as do its trends."], "members": [{"member": "ZnMe2(NMe3) (X = Me)", "ωB97M-V": 7.55, "PBE0-D3(BJ)": 7.36, "r²SCAN-D4": 7.25, "B2GP-PLYP-D3(BJ)": 7.42}, {"member": "ZnEt2(NMe3) (X = Et)", "ωB97M-V": 7.02, "PBE0-D3(BJ)": 6.82, "r²SCAN-D4": 6.71, "B2GP-PLYP-D3(BJ)": 6.9}, {"member": "ZnCl2(NMe3) (X = Cl)", "note": "ZnCl2(NMe3)⁺ has 1 stretched or broken Zn–N bond (5.38 Å). Without the long bond, its pieces are ZnCl2 (Hirshfeld charge +0.08) and C3H9N (Hirshfeld charge +0.92). So this value isn't comparable with an intact ion's.", "ωB97M-V": 8.49, "PBE0-D3(BJ)": 8.33, "r²SCAN-D4": 8.28, "B2GP-PLYP-D3(BJ)": 8.53}], "agreement": {"margin": 0.05, "all methods": {"on_each_member's_sign": {"agree": 3, "disagree": 0}, "on_each_pair's_order": {"agree": 3, "disagree": 0}}, "PBE0-D3(BJ) against ωB97M-V": {"on_each_member's_sign": {"agree": 3, "disagree": 0}, "on_each_pair's_order": {"agree": 3, "disagree": 0}, "mean_difference": -0.183, "mean_absolute_difference_as_percent_of_the_mean_size": 2.4, "mean_absolute_difference_in_changes_between_members_as_percent_of_their_mean_size": 2.7}, "r²SCAN-D4 against ωB97M-V": {"on_each_member's_sign": {"agree": 3, "disagree": 0}, "on_each_pair's_order": {"agree": 3, "disagree": 0}, "mean_difference": -0.273, "mean_absolute_difference_as_percent_of_the_mean_size": 3.6, "mean_absolute_difference_in_changes_between_members_as_percent_of_their_mean_size": 6.8}, "B2GP-PLYP-D3(BJ) against ωB97M-V": {"on_each_member's_sign": {"agree": 3, "disagree": 0}, "on_each_pair's_order": {"agree": 3, "disagree": 0}, "mean_difference": -0.07, "mean_absolute_difference_as_percent_of_the_mean_size": 1.3, "mean_absolute_difference_in_changes_between_members_as_percent_of_their_mean_size": 11.6}}}, {"quantity": "the peak of the total cross section for ionisation by electrons, in Å²", "methods_and_checks": ["The binary-encounter-Bethe (BEB) model, on PySCF's Hartree–Fock orbitals with its threshold moved to DFT's ionisation energy, or on G₀W₀'s levels from ωB97X-D3(BJ). Both have core potentials beyond Ne. On 13 measured peak cross sections of main-group molecules (etchants, CO2 and halides of Si, Ga, Ge and Sn), BEB on Hartree–Fock's levels is off by a mean of 1.54 Å² (20.6%), and it misses the limits that were set beforehand (20% in values, 50% in their differences, and 85% of those with the right sign). On those 13, BEB on G₀W₀'s levels is off by 22.7%, and misses the limits too. On 7 more (alcohols, oxides of nitrogen and C2H2), which are too few to judge, the two are off by 12.5% and 20.6%, or 16.1% and 19.5% with a rough value for SiMe4."], "members": [{"member": "ZnMe2(NMe3) (X = Me)", "BEB on Hartree–Fock's levels": 19.3, "BEB on G₀W₀'s levels": 21.2}, {"member": "ZnEt2(NMe3) (X = Et)", "BEB on Hartree–Fock's levels": 24.8, "BEB on G₀W₀'s levels": 27.3}, {"member": "ZnCl2(NMe3) (X = Cl)", "BEB on Hartree–Fock's levels": 18.6, "BEB on G₀W₀'s levels": 20.0}], "agreement": {"BEB on G₀W₀'s levels against BEB on Hartree–Fock's levels": {"on_each_member's_sign": {"agree": 3, "disagree": 0}, "on_each_pair's_order": {"agree": 3, "disagree": 0}, "mean_difference": 1.93, "mean_absolute_difference_as_percent_of_the_mean_size": 9.3, "mean_absolute_difference_in_changes_between_members_as_percent_of_their_mean_size": 17.7}}}, {"quantity": "the mean static electronic polarisability, in Å³", "methods_and_checks": ["ωB97M-V without its VV10 term, in PySCF, with all electrons in x2c-TZVPPall and diffuse functions. The polarisability is the electronic part alone, from the dipole in small static fields. The check that follows covers only the members that are marked as within it. On 16 measured polarisabilities (of hydrides, halides, three metallocenes and OsO4), ωB97M-V is off by a mean of 0.31 Å³ (3.6%), which passes the limit of 6% that was set beforehand, as do its trends."], "members": [{"member": "ZnMe2(NMe3) (X = Me)", "ωB97M-V": 15.2}, {"member": "ZnEt2(NMe3) (X = Et)", "ωB97M-V": 18.8}, {"member": "ZnCl2(NMe3) (X = Cl)", "ωB97M-V": 14.7}]}]}